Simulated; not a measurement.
{"formula": "ZnWO4", "space_group": "C2/c", "property": "electric field gradients and quadrupole couplings", "method": {"name": "r²SCAN+rVV10", "program": "dft", "known_error": "In our tests on 74 crystals, 83 quadrupole couplings of various elements lay typically 10% from the measured ones, and within 25% four times in five, though small ones can be far off."}, "notes": ["The gradients are for atoms at rest. Vzz is the tensor's principal value of largest size. A coupling is the size of eQVzz/h, for the isotope's tabulated quadrupole moment Q (Stone, IAEA, INDC(NDS)-0833, 2021). A site's number counts its element's sites in the structure's order.", "Spin–orbit coupling is left out, which can move the gradients at and beside W. In our tests it moved some heavy elements' by next to nothing, and Bi's in Bi₂Se₃ by over half.", "We haven't compared a gradient at W with measurement, so the known error doesn't cover it.", "The remaining notes are on the crystal's structure and ground state.", "In a wide-gap oxide of Ti, V, Nb, Ta, Mo or W, the gap in r²SCAN+rVV10 is typically 0 to 15% below the measured edge of absorption, by our tests."], "caution": "The crystal's structure or ground state is in some doubt; see the notes after the results.", "structure": {"cell": {"a": 6.424, "b": 12.383, "c": 4.757, "beta": 131.7}, "sites": [["Zn", "4e", 0, 0.119, 0.25], ["W", "4e", 0, 0.5914, 0.25], ["O", "8f", 0.2251, 0.4551, 0.2557], ["O", "8f", 0.2282, 0.3222, 0.7672]], "relaxed_in": "r²SCAN+rVV10", "starting_structure": "a calculated one from the Alexandria database"}, "values": {"sites": {"Zn": {"Vzz_1e21_V_per_m2": 6.98, "asymmetry": 0.47, "Vzz_axis": "along b", "isotope": "67Zn", "quadrupole_coupling_size_MHz": 20.6, "highest_NQR_line_MHz": 5.93}, "W": {"Vzz_1e21_V_per_m2": 26.9, "asymmetry": 0.66}, "O1": {"Vzz_1e21_V_per_m2": -5.23, "asymmetry": 0.68, "isotope": "17O", "quadrupole_coupling_size_MHz": 3.24, "highest_NQR_line_MHz": 0.903}, "O2": {"Vzz_1e21_V_per_m2": 2.24, "asymmetry": 0.69, "isotope": "17O", "quadrupole_coupling_size_MHz": 1.39, "highest_NQR_line_MHz": 0.386}}}, "ground_state": {"method": "r²SCAN+rVV10", "program": "dft", "energy_above_hull_meV_per_atom": 67, "magnetic_order": "none"}, "notes_on_the_results": {"notes": ["The remaining notes are on the crystal's structure and ground state.", "The crystal lies 67 meV per atom above another structure of this formula, a measured one (COD 1520641) in space group P2/c."]}, "run_times": {"this_property": ["r²SCAN+rVV10 single point with electric field gradients (12 atoms, 252 k-points): 7 s on 16 vCPUs (AMD EPYC)."]}}